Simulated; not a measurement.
{"formula": "Cs2Ba3Cu2Sb2S10", "space_group": "C2/m", "property": "spin–orbit splittings at the band edges", "method": {"name": "r²SCAN with spin–orbit coupling", "program": "dft", "known_error": "In our tests on 11 semiconductors with no atom heavier than tellurium, r²SCAN's split-off energies were typically 5% under the measured ones (in Carrier and Wei, arXiv:cond-mat/0403409), while its gaps are usually too narrow, and its spin splittings have had only one test against measurement (Sakano et al., arXiv:1205.3005)."}, "notes": ["The bands, and so the gap, were made self-consistent with spin–orbit coupling, with no atom moved.", "The crystal has an inversion, which with time reversal keeps every level twofold, so no band's spins are split.", "Coordinates of k are in the reciprocal axes of the conventional cell.", "The remaining notes are on the crystal's structure and ground state.", "r²SCAN+rVV10 puts Cu's and Ag's filled d levels too high, so such a compound's gap is typically 0.6 to 1.1 eV too narrow, and can close."], "structure": {"cell": {"a": 16.109, "b": 7.41, "c": 9.362, "beta": 116.67}, "sites": [["Cs", "4i", 0.2888, 0, 0.0665], ["Ba", "2a", 0, 0, 0], ["Ba", "4i", 0.1655, 0, 0.5117], ["Cu", "4h", 0, 0.2923, 0.5], ["Sb", "4i", 0.4336, 0, 0.7772], ["S", "4i", 0.3844, 0, 0.4906], ["S", "8j", 0.063, 0.1448, 0.7359], ["S", "8j", 0.1677, 0.2554, 0.2267]], "relaxed_in": "r²SCAN+rVV10", "starting_structure": "a calculated one from the Open Quantum Materials Database"}, "values": {"r²SCAN_gap_without_the_coupling_eV": 1.57, "r²SCAN_gap_with_the_coupling_eV": 1.56, "valence_top_at": "near k = (0.96, 0.38, −0.5)", "conduction_bottom_at": "near k = (0.47, 0.28, 0.19)", "valence_spin_splitting_meV": 0, "valence_spin_splitting_coefficient_α_eV_Å": 0, "conduction_spin_splitting_meV": 0, "conduction_spin_splitting_coefficient_α_eV_Å": 0}, "ground_state": {"method": "r²SCAN+rVV10", "program": "dft", "energy_above_hull_meV_per_atom": 0, "magnetic_order": "none"}, "notes_on_the_results": {"notes": ["Without the coupling, neither edge is a threefold level that lies clear of the other bands, so no split-off energy is given."]}, "run_times": {"this_property": ["r²SCAN single point (19 atoms, 3×3×3 k-mesh): 12 s on 4 vCPUs (AMD EPYC).", "r²SCAN single point (19 atoms, 100 k-points): 11 s on 16 vCPUs (AMD EPYC).", "r²SCAN single point with band energies, 3 runs (19 atoms, 3×3×3 k-mesh): from 11 s (bands at 17 k-points) to 16 s (bands at 68 k-points) on 16 vCPUs (AMD EPYC), summing to 41 s.", "r²SCAN+SOC single point with band energies (19 atoms, 3×3×3 k-mesh, with a search for the band edges over many further k-points): 36 s on 16 vCPUs (AMD EPYC).", "Together these used 24 vCPU-minutes."]}}